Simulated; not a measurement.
{"formula": "RhTi2Se4", "space_group": "C2/m", "property": "electric field gradients and quadrupole couplings", "method": {"name": "r²SCAN", "program": "dft", "known_error": "In our tests on 74 crystals, 83 quadrupole couplings of various elements lay typically 10% from the measured ones, and within 25% four times in five, though small ones can be far off."}, "notes": ["The gradients are for atoms at rest. Vzz is the tensor's principal value of largest size. A coupling is the size of eQVzz/h, for the isotope's tabulated quadrupole moment Q (Stone, IAEA, INDC(NDS)-0833, 2021). A site's number counts its element's sites in the structure's order."], "caution": "Some of these results are doubtful; see the notes after them.", "values": {"sites": {"Rh": {"Vzz_1e21_V_per_m2": 4.36, "asymmetry": 0.82}, "Ti": {"Vzz_1e21_V_per_m2": -1.43, "asymmetry": 0.46, "Vzz_axis": "at 49° to its shortest bond (to Se)", "isotope": "49Ti", "quadrupole_coupling_size_MHz": 8.56, "highest_NQR_line_MHz": 1.8}, "Se1": {"Vzz_1e21_V_per_m2": 9.67, "asymmetry": 0.07}, "Se2": {"Vzz_1e21_V_per_m2": -12.2, "asymmetry": 0.26}}}, "structure": {"cell": {"a": 13.314, "b": 3.599, "c": 6.216, "beta": 116.39}, "sites": [["Rh", "2a", 0, 0, 0], ["Ti", "4i", 0.2543, 0, 0.2712], ["Se", "4i", 0.1171, 0, 0.4548], ["Se", "4i", 0.3723, 0, 0.035]], "relaxed_in": "r²SCAN", "starting_structure": "a calculated one from the Alexandria database"}, "ground_state": {"method": "r²SCAN", "program": "dft", "energy_above_hull_meV_per_atom": 44, "magnetic_order": "none"}, "notes_on_the_results": {"notes": ["At Rh, Se1 and Se2, a coarser mesh of k-points may change the gradient by up to a quarter, or by 0.04 × 10²¹ V/m² where it is small.", "Where the asymmetry is near 1, Vzz's sign and axis say little."]}, "run_times": {"this_property": ["r²SCAN single point with electric field gradients, 2 runs (7 atoms): 16 s (1,500 k-points) and 32 s (3,000 k-points) on 16 vCPUs (AMD EPYC)."]}}